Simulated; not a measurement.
{"formula": "Ca4AgZn", "space_group": "P4/mmm", "property": "plasma frequency and Fermi velocity", "method": {"name": "r²SCAN", "program": "The DFT code and BoltzTraP2 26.3.1", "known_error": "In our tests on 28 metals, its plasma frequencies missed the measured ones by 13% in the median and were mostly too high, most of all in the magnets Fe and FeSn, at 1.7 and 2.6 times the measured."}, "notes": ["BoltzTraP2 interpolated the bands from 728 irreducible k-points. The sums over the Fermi surface are at 300 K, without spin–orbit coupling. The plasma frequency is Drude's, unscreened. All electrons are taken to have one mean free path λ, which isn't calculated. Correlations that make electrons heavier are left out.", "These are the figures of the magnetic order that is given, and can change much with that order."], "values": {"plasma_frequency_eV": 3.91, "rms_fermi_velocity_1e5_m_per_s": 5.74, "resistivity_times_mean_free_path_1e-16_ohm_m2": 20.2, "lowest_plasma_frequency_eV": 3.87, "highest_plasma_frequency_eV": 3.99, "resistivity_times_mean_free_path_along_best_axis_1e-16_ohm_m2": 19.4, "resistivity_times_mean_free_path_along_worst_axis_1e-16_ohm_m2": 22.1}, "structure": {"cell": {"a": 3.715, "c": 13.284}, "sites": [["Ca", "2g", 0, 0, 0.3673], ["Ca", "2h", 0.5, 0.5, 0.1351], ["Ag", "1a", 0, 0, 0], ["Zn", "1d", 0.5, 0.5, 0.5]], "relaxed_in": "r²SCAN", "starting_structure": "a calculated one from the Alexandria database"}, "ground_state": {"method": "r²SCAN", "program": "dft", "energy_above_hull_meV_per_atom": null, "magnetic_order": "antiferromagnetic"}, "notes_on_the_results": {"notes": ["The plasma frequency is 3.87 eV in the ab plane and 3.99 along c, with a root mean square of 3.91. On their own k-mesh, these sums have 0.54 states per eV and atom at the Fermi level.", "The resistivity times λ is 19.4 × 10⁻¹⁶ Ω m² in the ab plane and 22.1 along c, with a harmonic mean of 20.2.", "The remaining notes are on the crystal's structure and ground state.", "The spin density's absolute value adds up to 0.83 μB per formula unit, and the moments within atomic spheres, without their signs, to 0.08. Before it's relaxed, this state lies 2.0 meV per atom below the one without spin, and 2.4 on a finer k-mesh. DFT often gives a metal weak moments that the real one lacks, so this one's may not be real.", "The energy above the hull has no value, since the competing phases weren't searched for spins that no one atom holds, which could lower them too. The crystal's state without spin lies at least 20 meV per atom above the hull, by our list of measured and predicted phases in the same method, and perhaps much more."]}, "run_times": {"this_property": ["r²SCAN single point with band energies, 7 runs (6 atoms, 484 k-points, spin-polarised): from 82 s (bands at 56 k-points) to 7.5 min (bands at 728 k-points) on 4 vCPUs (Intel Xeon), summing to 24 min.", "BoltzTraP2, band interpolation and Boltzmann transport, 4 runs (6 atoms, 10 bands): from 14 s (728 irreducible k-points) to 18 s (56 irreducible k-points) on 4 vCPUs, summing to 62 s.", "Together these used 1.7 vCPU-hours."]}}